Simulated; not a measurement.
{"formula": "MgRhZn", "space_group": "Imma", "property": "orbital make-up of the electronic states", "method": {"name": "r²SCAN, with Löwdin's projections of the states", "program": "our DFT code", "known_error": "In our tests on 61 crystals, our DFT code and VASP agreed within 0.05 eV on a centre and 1 point on a share nine times in ten, but another choice of orbitals often changes a share by 10 to 60% of itself, and typically moves a centre by 0.1 eV, or by 0.3 for an early metal's d and 0.7 for a metal's p."}, "notes": ["Our DFT code projects the states on free atoms' orbitals, made orthogonal by Löwdin's method, and our own script averages over energy, so counts and shares are approximate.", "A shell's centre is the mean energy of the middle 80% of its filled states, over all its element's atoms, and its marks are the means around their 10% and 90% points. Its count includes its share of the bonds, so a formally empty shell has one too.", "In our tests against measurement (in arXiv:1505.05245 and arXiv:2007.11150), r²SCAN put the d states of Zn and Cd 1.6 to 3.2 eV too high.", "Energies are from the Fermi level, and states are counted down to −12 eV, or −17 for Zn 3d. A shell may have gaps between its marks, so its centre is a mean and needn't be a level. Weight in a distant band can pull a mark far out, and the centre too.", "Densities of states are of both spins, and are converged to about 5%, except beside narrow peaks and in dips. Those at the Fermi level are averaged over about 0.1 eV, so beside a steep edge they take in its tail."], "caution": "Some of these results are doubtful; see the notes after them.", "values": {"filled_shells": {"Rh 4d": {"electrons_per_atom": 8.9, "centre_eV": -2.06, "lower_mark_eV": -3.9, "upper_mark_eV": -0.7}, "Zn 3d": {"electrons_per_atom": 10.0, "centre_eV": -7.3, "lower_mark_eV": -7.8, "upper_mark_eV": -6.8}}, "states_at_the_fermi_level_per_eV_per_atom": 0.36, "mean_states_per_eV_per_atom_in_ranges_from_the_fermi_level": {"−1.5 to 0 eV": 0.77, "−0.3 to 0 eV": 0.42, "0 to 0.3 eV": 0.34, "0 to 1.5 eV": 0.31}, "shares_at_the_fermi_level_percent": {"Rh 4d": 46, "Zn 3d": 1, "the rest": 52}, "states_at_the_fermi_level_per_eV_per_atom_of_its_element": {"Rh 4d": 0.5, "Zn 3d": 0.013}}, "structure": {"cell": {"a": 4.911, "b": 5.626, "c": 6.772}, "sites": [["Mg", "4e", 0, 0.25, 0.6362], ["Rh", "4a", 0, 0, 0], ["Zn", "4c", 0.25, 0.25, 0.25]], "relaxed_in": "r²SCAN", "starting_structure": "a calculated one from the Alexandria database"}, "ground_state": {"method": "r²SCAN", "program": "our DFT code", "energy_above_hull_meV_per_atom": 8, "magnetic_order": "none"}, "notes_on_the_results": {"notes": ["Within 1.5 eV of the Fermi level the density of states, per eV and atom and averaged over about 0.1 eV, is highest (1.86) at the lower end of that range. Within 1.5 eV of the Fermi level it is lowest (0.26) at +0.75 eV.", "The rest of the states lies in shells that aren't named, such as most elements' outer s, or in no orbital, as between the atoms. At the Fermi level it is so large that the named shells are a poor description. Most metals' empty p shells aren't projected on, so their neighbours' counts and shares take in part of that weight."]}, "run_times": {"this_property": ["Our DFT code, r²SCAN single point with density of states (6 atoms, 9×9×9 k-mesh, 17×17×17 k-mesh for the density of states): 17 s on 16 vCPUs (AMD EPYC)."]}}